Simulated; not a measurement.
{"formula": "FeSn3", "space_group": "Cmce", "property": "electric field gradients and quadrupole couplings", "method": {"name": "r²SCAN", "program": "dft", "known_error": "In our tests on 74 crystals, none a known magnet or with a U, 83 quadrupole couplings lay typically 10% from the measured ones, but small ones can be far off, and in four salts with nearly degenerate d orbitals Fe's Mössbauer splittings were mostly 1.6 to 3 times too large."}, "notes": ["The gradients are for atoms at rest. Vzz is the tensor's principal value of largest size. A site's number counts its element's sites in the structure's order.", "Spin–orbit coupling is left out, which can move the gradients at and beside Sn. In our tests it moved some heavy elements' by next to nothing, and Bi's in Bi₂Se₃ by over half.", "The gradients are those of the magnetic state, whose order, uneven filling of the orbitals or slight distortion can give a site a gradient or an asymmetry that the structure's symmetry forbids. Where it makes a site's atoms differ, the largest is given.", "The remaining notes are on the crystal's structure and ground state.", "r²SCAN puts the magnetic metals Cr, Fe and Co too low in energy beside many of their compounds, so one that has been made can seem unstable, most of all where that element is among its competing phases. r²SCAN puts grey tin, the reference for Sn, about 0.1 eV per atom too far below white tin, the metal (against the real difference in Mehl et al., arXiv:2010.07168). So a metal's formation energy can be about 0.1 eV too high for each Sn atom, as our fit to measured intermetallics also finds, with a wide scatter. That changes its energy above the hull only where elemental Sn is a competing phase.", "r²SCAN can give a metal moments that are too large, or that the real one lacks, and can choose the wrong order."], "caution": "Some of these results are doubtful; see the notes after them.", "values": {"sites": {"Fe": {"Vzz_1e21_V_per_m2": -2.75, "asymmetry": 0.03, "Vzz_axis": "along a (towards a neighbouring Fe)"}, "Sn1": {"Vzz_1e21_V_per_m2": 12.3, "asymmetry": 0.75}, "Sn2": {"Vzz_1e21_V_per_m2": 11.0, "asymmetry": 0.51}}}, "structure": {"cell": {"a": 17.65, "b": 6.434, "c": 6.437}, "sites": [["Fe", "8d", 0.0721, 0, 0], ["Sn", "8f", 0, 0.1571, 0.343], ["Sn", "16g", 0.1646, 0.238, 0.7358]], "relaxed_in": "r²SCAN", "starting_structure": "a calculated one from the Open Quantum Materials Database"}, "ground_state": {"method": "r²SCAN", "program": "dft", "energy_above_hull_meV_per_atom": 160, "magnetic_order": "ferromagnetic"}, "notes_on_the_results": {"notes": ["By Löwdin's projections, Fe's d orbitals hold 6.84 electrons, and dxy + dx²−y² − (dxz + dyz)/2 − dz² is −0.06, with z along the axis of Vzz. These counts move charge from anions to cations, so they compare only between sites with like neighbours, and to about 0.03 electron. A positive imbalance makes Vzz more positive, but uneven p orbitals, which aren't counted, often outweigh it.", "At Sn1 and Sn2, a coarser mesh of k-points may change the gradient by up to a quarter, or by 0.04 × 10²¹ V/m² where it is small.", "The remaining notes are on the crystal's structure and ground state.", "The crystal's relaxation moved far from the starting structure."]}, "run_times": {"this_property": ["r²SCAN single point with electric field gradients, 2 runs (16 atoms, spin-polarised): 77 s (270 k-points) and 1.9 min (560 k-points) on 16 vCPUs (AMD EPYC).", "r²SCAN single point (16 atoms, 288 k-points, spin-polarised): 97 s on 16 vCPUs (AMD EPYC).", "Together these used 77 vCPU-minutes."]}}